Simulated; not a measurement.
{"material": "amorphous SiO₂/largely crystalline HfO₂ with an oxide layer of 75% Lu and 25% Ti", "family": "dipole layers between amorphous silica and largely crystalline hafnia", "design": {"dopant": "Lu", "codopant": "Ti", "share": 25}, "added_cations_1e14_per_cm2": {"Lu": 5.44, "Ti": 1.81}, "method": "Learned potentials made this structure. NEP89 quenched the two films, and PET-MAD relaxed them, and then, with every mass set to 25 u, melted the middle of the stack at 5000 K, held it at 3200 K for 4.5 ps, cooled it to 1400 K in 9 ps and then to 100 K, and relaxed it. r²SCAN at 500 eV (PAW, Γ point, dipole correction) then relaxed it for up to 12 steps, towards 0.12 eV/Å. Atoms tagged 0 stayed where the potentials put them, and those tagged 2 moved as one body. The undoped stacks' and crystalline oxides' values were calculated beforehand in the DFT code, with the same PAW files. A threshold shift is the vacuum step of a blank, which is the same stack with a layer of HfO₂, less this stack's.", "check_against_measurements": "This method missed its check: for six elements, differences between mean shifts were 0.32 V off, where 0.25 was allowed and predicting no change gives 0.44. That supports a large change's direction, and not its size. The other quantities are unchecked. No measured shift was compared for Lu. Measured with Ti alone, in other stacks: about +0.25 V for 1 nm of its oxide (Maeng et al., Applied Physics Letters 96, 082905, 2010).", "limits": "There is no silicon channel, gate metal or fixed charge, and the layer was put at the interface by hand. The potentials have no explicit long-range electrostatics. PET-MAD's energies favour large dipoles more than r²SCAN's do, so it probably exaggerates differences between layers. The slab's free faces can set its gap. The melt's height is fixed by an assumed volume for each oxide, which the added thickness mostly repeats.", "note": "This is one small glass. Its step scatters from glass to glass by 0.6 to 1.2 V, depending on the layer, so only the mean of many is a prediction. A state's shares are as the DFT code divides it among the atoms, and another division would give other shares.", "zero_of_the_shifts": "The blank only adds HfO₂ to HfO₂, which should shift nothing, yet its vacuum step lies 0.26 ± 0.05 V from that of the stack with no layer, for an unknown cause. So the zero of these shifts is unsure by about that much, and those from the blank were mostly more negative than the measured ones. This layer's mean shift is negative from the blank and positive from the stack with no layer, so the calculation doesn't show which way it moves a threshold.", "threshold_shift_of_all_cells_V": {"mean": -0.221, "standard_error": 0.071, "cells": 128, "mean_from_the_stack_with_no_layer": 0.044}, "r2SCAN": {"vacuum_step_hafnia_less_silica_eV": -1.412, "slab_gap_eV": 3.301, "highest_filled_state_shares": {"Si": 0.0, "O": 0.87, "Hf": 0.03, "Lu": 0.09, "Ti": 0.0}, "lowest_empty_state_shares": {"Si": 0.0, "O": 0.22, "Hf": 0.04, "Lu": 0.01, "Ti": 0.73}, "threshold_shift_V": -0.282, "largest_force_left_eV_per_angstrom": 0.72, "dopants": {"Lu": {"effective_coordination_number": 4.95, "oxygen_bond_angstrom": 2.212, "share_of_its_oxygens_on_Si": 0.58, "share_of_its_oxygens_on_Hf": 0.46}, "Ti": {"effective_coordination_number": 4.34, "oxygen_bond_angstrom": 1.893, "share_of_its_oxygens_on_Si": 0.3, "share_of_its_oxygens_on_Hf": 0.6}}, "Si_O_Si_bridges": 35, "oxygens_on_one_Si": 26, "O_O_bonds": 0}, "structure_from_the_learned_potentials": {"cell_angstrom": [10.5, 10.5, 29.0], "elements": "Si O O O O O Si O O O O O Si Si O Si O O O Si O O O Si O Si Si Si O O Si Si O Si Si Si O O O Si Si O Si O O Si O O O O O Si O Si O O O O Si O Si O Si O O O O O O O O O O O O O O O Hf Hf O O O O O Hf Hf Hf Hf O O O O O O O Hf O Hf Hf O Hf O Hf Hf O O O O O Hf O O O O O O Hf O O O Hf O O Hf Hf O Hf O O Hf O Hf Hf O Hf O O O O O O Hf Hf O O O Lu O Lu Lu O O Ti O O Lu O O O O O Ti Lu Lu", "tags": "110111110011111110000100100001110110001000001000001010101010001011100111111222121221212111212211212222212221112112122112121111122212212211122211111111111111111111111", "positions_angstrom": [[10.147, 0.504, 11.429], [1.724, 3.326, 10.637], [5.498, 1.942, 7.746], [7.735, 9.082, 13.963], [9.292, 9.691, 11.168], [3.691, 7.905, 10.005], [2.565, 6.876, 9.387], [4.011, 9.993, 17.738], [8.62, 5.064, 6.646], [3.021, 6.167, 7.952], [6.308, 1.705, 10.849], [7.685, 4.419, 11.137], [5.143, 8.239, 10.627], [3.317, 4.22, 15.66], [6.851, 6.739, 14.565], [5.285, 10.115, 16.672], [1.945, 4.743, 14.905], [2.45, 4.68, 5.743], [6.457, 4.384, 7.975], [3.416, 8.642, 6.207], [3.221, 0.674, 7.386], [8.234, 6.05, 9.138], [1.993, 8.897, 7.003], [6.089, 3.212, 6.923], [7.739, 3.828, 13.805], [8.752, 9.887, 7.268], [2.376, 6.126, 6.437], [6.188, 8.374, 7.758], [5.011, 3.895, 5.92], [3.711, 1.481, 9.82], [1.137, 4.762, 11.032], [5.704, 0.741, 11.962], [9.232, 0.253, 5.968], [8.694, 5.564, 10.597], [1.162, 3.807, 13.856], [0.744, 7.982, 7.529], [3.233, 3.182, 7.738], [9.786, 8.64, 7.44], [1.159, 7.638, 9.067], [7.53, 5.58, 7.762], [8.826, 3.444, 6.547], [0.48, 1.343, 7.586], [0.002, 1.269, 6.026], [3.533, 9.895, 5.176], [10.215, 5.081, 10.351], [3.462, 3.5, 6.139], [7.404, 2.807, 6.076], [4.726, 8.61, 7.14], [8.807, 0.345, 8.587], [3.287, 2.171, 5.232], [8.251, 8.411, 16.333], [3.953, 1.818, 8.287], [6.843, 0.886, 13.121], [2.821, 0.724, 5.779], [2.264, 5.838, 10.579], [9.991, 2.781, 5.619], [9.142, 3.513, 18.176], [9.069, 2.975, 8.089], [7.096, 8.178, 15.2], [6.768, 6.92, 7.34], [9.789, 1.638, 8.646], [0.836, 6.633, 6.599], [1.271, 10.251, 16.07], [7.237, 9.408, 7.094], [5.501, 9.638, 11.498], [9.888, 1.745, 10.286], [1.248, 0.323, 11.428], [3.229, 7.18, 5.526], [1.272, 0.677, 5.265], [8.473, 6.67, 11.793], [4.392, 3.701, 14.551], [6.172, 8.503, 9.376], [8.201, 2.085, 16.085], [9.092, 5.383, 20.13], [8.987, 1.856, 20.132], [10.109, 5.358, 23.774], [2.052, 5.364, 23.814], [7.62, 3.616, 22.006], [2.432, 2.098, 18.334], [0.904, 0.108, 23.394], [6.343, 8.935, 19.954], [10.146, 3.607, 21.817], [2.053, 8.857, 23.814], [1.317, 0.514, 17.551], [4.853, 5.37, 23.755], [10.352, 0.147, 19.671], [3.484, 8.862, 22.279], [10.419, 3.658, 19.707], [3.744, 1.702, 14.627], [3.714, 8.938, 20.12], [4.855, 1.869, 23.757], [3.826, 3.568, 18.55], [10.146, 7.11, 21.818], [4.895, 7.114, 21.797], [1.092, 8.925, 19.498], [3.708, 7.244, 18.314], [8.737, 5.365, 22.302], [6.586, 7.197, 18.157], [8.736, 1.865, 22.301], [0.904, 7.11, 23.396], [7.622, 7.117, 22.006], [6.145, 0.118, 23.389], [4.854, 8.867, 23.753], [2.564, 1.749, 11.413], [0.905, 3.609, 23.396], [2.366, 0.11, 21.996], [4.894, 3.613, 21.801], [9.222, 7.22, 18.265], [9.076, 8.874, 20.178], [1.126, 5.353, 20.086], [6.146, 3.616, 23.388], [6.329, 5.376, 19.929], [1.326, 3.76, 18.161], [7.294, 5.367, 23.818], [3.638, 1.51, 19.984], [2.368, 3.613, 21.999], [10.109, 8.866, 23.773], [7.81, 8.808, 18.488], [3.604, 5.338, 16.72], [2.055, 1.859, 23.813], [6.298, 1.724, 19.739], [6.146, 7.117, 23.386], [3.833, 5.488, 20.185], [10.332, 3.247, 14.588], [5.235, 7.13, 19.705], [2.657, 5.342, 18.536], [1.002, 1.837, 19.8], [3.485, 1.862, 22.282], [7.296, 1.869, 23.824], [7.618, 0.119, 22.007], [5.385, 3.611, 19.703], [7.293, 8.868, 23.819], [3.484, 5.364, 22.281], [5.056, 0.031, 19.688], [2.365, 7.112, 21.994], [8.736, 8.868, 22.3], [1.232, 6.83, 18.03], [1.62, 8.705, 16.544], [2.104, 2.575, 13.317], [4.893, 0.115, 21.8], [10.113, 1.859, 23.77], [10.144, 0.106, 21.814], [0.025, 7.03, 19.788], [7.843, 1.943, 18.288], [0.81, 4.787, 12.616], [10.332, 10.138, 15.377], [2.917, 2.687, 16.259], [7.812, 5.372, 18.319], [2.412, 0.303, 15.08], [6.769, 5.577, 12.893], [10.217, 7.265, 16.449], [9.543, 1.242, 12.756], [5.794, 7.154, 11.617], [2.513, 8.581, 18.287], [5.177, 0.854, 15.675], [4.235, 1.19, 12.582], [7.926, 2.489, 11.935], [6.457, 10.451, 17.792], [9.043, 5.392, 16.116], [6.604, 3.576, 18.04], [8.985, 0.096, 18.214], [5.705, 8.82, 15.8], [8.763, 3.74, 15.354], [8.612, 0.512, 14.609], [7.711, 8.64, 11.915]]}, "structure_after_r2SCAN": {"cell_angstrom": [10.5, 10.5, 29.0], "elements": "Si O O O O O Si O O O O O Si Si O Si O O O Si O O O Si O Si Si Si O O Si Si O Si Si Si O O O Si Si O Si O O Si O O O O O Si O Si O O O O Si O Si O Si O O O O O O O O O O O O O O O Hf Hf O O O O O Hf Hf Hf Hf O O O O O O O Hf O Hf Hf O Hf O Hf Hf O O O O O Hf O O O O O O Hf O O O Hf O O Hf Hf O Hf O O Hf O Hf Hf O Hf O O O O O O Hf Hf O O O Lu O Lu Lu O O Ti O O Lu O O O O O Ti Lu Lu", "tags": "110111110011111110000100100001110110001000001000001010101010001011100111111222121221212111212211212222212221112112122112121111122212212211122211111111111111111111111", "positions_angstrom": [[10.272, 0.346, 11.303], [1.775, 3.18, 10.451], [5.498, 1.942, 7.746], [8.124, 9.167, 13.564], [9.539, 9.505, 10.901], [3.754, 7.77, 10.092], [2.577, 6.845, 9.394], [4.803, 10.145, 17.546], [8.62, 5.064, 6.646], [3.021, 6.167, 7.952], [6.823, 1.257, 10.82], [7.727, 4.236, 11.239], [5.238, 8.057, 10.687], [3.981, 4.455, 15.105], [7.287, 6.822, 14.497], [6.012, 10.363, 16.436], [2.588, 4.986, 14.378], [2.45, 4.68, 5.743], [6.457, 4.384, 7.975], [3.416, 8.642, 6.207], [3.221, 0.674, 7.386], [8.19, 5.953, 9.19], [1.993, 8.897, 7.003], [6.089, 3.212, 6.923], [8.321, 3.864, 13.9], [8.752, 9.887, 7.268], [2.376, 6.126, 6.437], [6.188, 8.374, 7.758], [5.011, 3.895, 5.92], [3.877, 1.424, 9.796], [1.147, 4.586, 10.868], [5.878, 0.555, 11.857], [9.232, 0.253, 5.968], [8.716, 5.359, 10.599], [1.684, 3.854, 13.654], [0.744, 7.982, 7.529], [3.233, 3.182, 7.738], [9.786, 8.64, 7.44], [1.195, 7.653, 9.067], [7.53, 5.58, 7.762], [8.826, 3.444, 6.547], [0.48, 1.343, 7.586], [0.002, 1.269, 6.026], [3.533, 9.895, 5.176], [10.195, 4.809, 10.218], [3.462, 3.5, 6.139], [7.404, 2.807, 6.076], [4.726, 8.61, 7.14], [8.807, 0.345, 8.587], [3.287, 2.171, 5.232], [8.877, 8.712, 15.88], [3.953, 1.818, 8.287], [6.56, 1.14, 13.278], [2.821, 0.724, 5.779], [2.217, 5.735, 10.493], [9.991, 2.781, 5.619], [10.044, 3.548, 17.689], [9.069, 2.975, 8.089], [7.599, 8.322, 14.881], [6.768, 6.92, 7.34], [9.789, 1.638, 8.646], [0.836, 6.633, 6.599], [2.276, 10.205, 15.708], [7.237, 9.408, 7.094], [5.658, 9.438, 11.57], [9.952, 1.676, 10.289], [1.371, 0.225, 11.372], [3.229, 7.18, 5.526], [1.272, 0.677, 5.265], [8.705, 6.506, 11.747], [5.144, 4.059, 13.98], [6.206, 8.406, 9.392], [8.965, 1.92, 15.846], [10.013, 5.459, 19.677], [9.936, 1.926, 19.725], [11.052, 5.415, 23.375], [2.994, 5.421, 23.414], [8.563, 3.673, 21.606], [3.359, 2.163, 17.859], [1.846, 0.165, 22.995], [7.24, 8.999, 19.598], [11.089, 3.664, 21.418], [2.996, 8.914, 23.414], [2.155, 0.616, 17.077], [5.796, 5.427, 23.356], [11.269, 0.213, 19.267], [4.427, 8.919, 21.88], [11.333, 3.708, 19.271], [4.598, 1.81, 14.226], [4.631, 8.984, 19.765], [5.798, 1.926, 23.358], [4.745, 3.652, 17.987], [11.088, 7.167, 21.418], [5.837, 7.171, 21.398], [1.992, 8.996, 19.118], [4.63, 7.255, 17.976], [9.68, 5.422, 21.902], [7.473, 7.284, 17.76], [9.679, 1.922, 21.902], [1.847, 7.167, 22.997], [8.565, 7.174, 21.607], [7.088, 0.175, 22.99], [5.796, 8.924, 23.354], [2.664, 1.666, 11.315], [1.848, 3.666, 22.997], [3.308, 0.167, 21.596], [5.836, 3.67, 21.401], [10.102, 7.397, 17.788], [9.981, 8.932, 19.783], [2.033, 5.415, 19.658], [7.089, 3.674, 22.989], [7.234, 5.429, 19.53], [2.226, 3.802, 17.75], [8.236, 5.424, 23.419], [4.59, 1.688, 19.593], [3.311, 3.67, 21.599], [11.052, 8.923, 23.374], [8.664, 8.908, 18.126], [4.288, 5.53, 16.199], [2.998, 1.916, 23.414], [7.208, 1.815, 19.396], [7.089, 7.174, 22.986], [4.753, 5.464, 19.769], [11.08, 3.172, 14.618], [6.158, 7.165, 19.332], [3.546, 5.392, 18.107], [1.947, 1.881, 19.345], [4.428, 1.919, 21.882], [8.239, 1.926, 23.424], [8.561, 0.176, 21.608], [6.229, 3.681, 19.273], [8.236, 8.926, 23.42], [4.427, 5.422, 21.882], [5.967, 0.128, 19.354], [3.308, 7.17, 21.595], [9.679, 8.925, 21.9], [2.092, 6.885, 17.615], [2.853, 8.763, 16.221], [2.69, 2.71, 13.086], [5.836, 0.172, 21.401], [11.056, 1.916, 23.37], [11.087, 0.163, 21.415], [0.908, 7.095, 19.362], [8.71, 1.997, 17.946], [0.872, 4.595, 12.467], [11.322, 9.699, 15.128], [3.634, 2.938, 15.676], [8.708, 5.473, 17.905], [3.271, 0.38, 14.65], [6.859, 5.383, 13.078], [11.157, 7.355, 16.007], [9.692, 0.95, 12.733], [5.953, 6.952, 11.596], [3.485, 8.633, 18.001], [5.717, 1.273, 15.788], [4.386, 1.067, 12.252], [8.103, 2.338, 12.139], [7.284, 10.538, 17.478], [9.871, 5.507, 15.811], [7.517, 3.654, 17.639], [9.875, 0.14, 17.81], [6.282, 9.114, 15.468], [9.5, 3.732, 15.3], [9.457, 0.13, 14.758], [7.942, 8.436, 11.584]]}, "run_times": ["melt and quench of 2 cells with the learned potential PET-MAD, 64 runs (165 atoms): 2,186 to 5,502 s each on 4 vCPUs (AMD EPYC, Intel Xeon).", "r²SCAN relaxation, 128 runs (165 atoms): 105 to 862 s each on 16 vCPUs (AMD EPYC, Intel Xeon).", "HSE06 single point, 4 runs (165 atoms): 472 to 562 s each on 16 vCPUs (AMD EPYC)."]}